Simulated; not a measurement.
{"formula": "TiTaCAs", "space_group": "P-3m1", "property": "relaxed structure and formation energy", "method": {"name": "r²SCAN", "program": "dft", "known_error": "On compounds other than oxides and halides in our tests, it missed measured formation enthalpies by 0.06 eV per atom and volumes by 1.6% on average. Its competing phases and elements may have used any of our builds. Put on one zero, their energies agreed within 0.13 meV per atom in nine of ten, but about one magnetic run in fifty ended in another state."}, "notes": ["A learned potential took the relaxation's first steps, and DFT finished it. No distortion of lower symmetry was looked for, except any that an order of spins or orbitals brings, so the crystal may be unstable against one.", "The values with spin–orbit coupling rest on a further run, with no atom moved. All the others leave it out.", "The hull is built from a list of measured and predicted phases of these elements, in the same method. Most of those were relaxed by a learned potential and then loosely by DFT, which in a few left the potential's cell as it was.", "In our tests the cohesive energies of 22 transition metals missed by 0.4 eV per atom on average, and a compound carries its elements' errors in proportion.", "The states at the Fermi level are averaged over about 0.1 eV.", "A label such as C1 counts that element's sites, in the structure's order.", "The formation energy is relative to ω-Ti (lower in r²SCAN than its usual form), bcc Ta, graphite and black As (not its usual form)."], "structure": {"cell": {"a": 3.278, "c": 11.803}, "sites": [["Ti", "2d", "1/3", "2/3", 0.0941], ["Ta", "2d", "1/3", "2/3", 0.4029], ["C", "1a", 0, 0, 0], ["C", "1b", 0, 0, 0.5], ["As", "2d", "1/3", "2/3", 0.7531]], "relaxed_in": "r²SCAN", "before_relaxation": {"source": "a calculated one from the Open Quantum Materials Database", "space_group": "P-3m1", "cell": {"a": 3.279, "c": 11.908}, "sites": [["Ti", "2d", "1/3", "2/3", 0.093], ["Ta", "2d", "1/3", "2/3", 0.4027], ["C", "1a", 0, 0, 0], ["C", "1b", 0, 0, 0.5], ["As", "2d", "1/3", "2/3", 0.7541]]}}, "values": {"formation_energy_eV_per_atom": -0.877, "energy_above_hull_meV_per_atom": 25, "cohesive_energy_eV_per_atom": 6.66, "band_gap_eV": 0.0, "states_at_fermi_level_per_eV_per_atom": 0.18, "unenhanced_sommerfeld_coefficient_mJ_per_K2_per_mol_of_atoms": 0.43, "density_g_per_cm3": 9.54, "volume_Å3_per_atom": 13.73, "magnetic_order": "none", "formation_energy_with_spin_orbit_eV_per_atom": -0.876, "band_gap_with_spin_orbit_eV": 0.0, "states_at_fermi_level_with_spin_orbit_per_eV_per_atom": 0.17, "dimensions_of_bonding": 3, "is_polar": false, "nearest_neighbours_Å": {"Ti–C": 2.19, "Ta–C": 2.21, "Ti–As": 2.61}, "neighbours": {"Ti": "3 C at 2.19 Å, 3 As at 2.61 Å and 9 Ti (3 at 2.92 and 6 at 3.28 Å) [TiC₃As₃ octahedron, angles 78 to 97°]", "Ta": "3 C at 2.21 Å, 3 As at 2.64 Å and 9 Ta (3 at 2.97 and 6 at 3.28 Å) [TaC₃As₃ octahedron, angles 77 to 96°]", "C1": "6 Ti at 2.19 Å", "C2": "6 Ta at 2.21 Å", "As": "3 Ti at 2.61 Å and 3 Ta at 2.64 Å"}, "shortest_distances_of_other_pairs_Å": {"Ti–Ta": 3.65}, "lowest_mixture_of_other_formulas": [{"formula": "Ti2Ta4C3As3", "space_group": "C2/c", "share_of_atoms": 0.5, "formation_energy_eV_per_atom": -0.845, "structure_is_from": "OQMD"}, {"formula": "TiAs", "space_group": "P6_3/mmc", "share_of_atoms": 0.25, "formation_energy_eV_per_atom": -1.06, "structure_is_from": "the Materials Project"}, {"formula": "TiTa2C3", "space_group": "Immm", "share_of_atoms": 0.25, "formation_energy_eV_per_atom": -0.848, "structure_is_from": "Alexandria"}], "energy_above_that_mixture_meV_per_atom": 22}, "notes_on_the_results": {"notes": ["Through its 3 C and 3 As, Ti shares a face with 1 Ta, edges with 9 Ti, and corners with 3 Ti (Ti–C–Ti 180°) and 6 Ta. Through its 3 C and 3 As, Ta shares a face with 1 Ti, edges with 9 Ta, and corners with 6 Ti and 3 Ta (Ta–C–Ta 180°).", "The crystal lies 25 meV per atom above another structure of this formula, one from OQMD in space group P6_3mc. That structure has a formation energy of −0.903 eV per atom and 13.7 Å³ per atom, and is listed with 8 atoms in its primitive cell. On its own mesh of k-points, that structure's gap is zero in r²SCAN.", "No lower state came from starting with parallel spins.", "It has no gap, as the valence and conduction bands overlap, by at least 0.59 eV.", "With spin–orbit coupling it has no gap, as the valence and conduction bands overlap by at least 0.45 eV. Without it there is none, as they overlap by at least 0.59 eV. The two overlaps come from different k-points, so a change in them needn't all be the coupling's."]}, "run_times": {"relaxation_and_ground_state": ["The learned potential PET-MAD, first guess at the structure, which DFT may not use (8 atoms): 8 s on 4 vCPUs (AMD EPYC).", "r²SCAN single point, 5 runs (8 atoms): from 8 s (324 k-points, light settings) to 18 s (972 k-points) on 4 vCPUs (Intel Xeon), summing to 65 s.", "r²SCAN relaxation (8 atoms, 450 k-points, 5 steps): 5 s on 16 vCPUs (AMD EPYC).", "r²SCAN single point with band energies, 2 runs (8 atoms, 576 k-points): 7 s (bands at 230 k-points) and 18 s (bands at 833 k-points) on 16 vCPUs.", "r²SCAN single point with band energies, 2 runs (8 atoms, 576 k-points): 15 s (bands at 42 k-points) and 17 s (bands at 46 k-points) on 4 vCPUs (Intel Xeon).", "r²SCAN single point with density of states (8 atoms, 225 k-points, 1,800-point k-mesh for the density of states): 20 s on 4 vCPUs (Intel Xeon).", "r²SCAN+SOC single point with density of states (8 atoms, 225 k-points, 1,800-point k-mesh for the density of states): 23 s on 16 vCPUs (Intel Xeon).", "r²SCAN+SOC single point with band energies (8 atoms, 225 k-points, bands at 11 k-points): 14 s on 16 vCPUs (Intel Xeon).", "Together these used 26 vCPU-minutes."]}}